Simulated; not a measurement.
{"formula": "RbLiTl2Se2", "space_group": "Pmc2_1", "property": "relaxed structure and formation energy", "method": {"name": "r²SCAN+rVV10", "program": "our DFT code", "known_error": "On layered crystals in our tests, it missed measured formation enthalpies by 0.08 eV per atom and volumes by 1.9% on average. Its competing phases and elements may have used any of our builds. Put on one zero, their energies agreed within 0.13 meV per atom in nine of ten, but about one magnetic run in fifty ended in another state."}, "notes": ["A learned potential took the relaxation's first steps, and DFT finished it. No distortion of lower symmetry was looked for, except any that an order of spins or orbitals brings, so the crystal may be unstable against one.", "The values with spin–orbit coupling rest on a further run, with no atom moved. All the others leave it out. In our tests on six compounds, our DFT code and VASP differed by 0.01 eV per atom on average in the coupling's effect on the formation energy.", "The hull is built from a list of measured and predicted phases of these elements, in the same method. Most of those were relaxed by a learned potential and then loosely by DFT, which in a few left the potential's cell as it was.", "Without spin–orbit coupling, which lowers free atoms of Tl, Pb, Bi and Po, the cohesive energy is too high.", "A label such as Tl1 counts that element's sites, in the structure's order.", "The formation energy is relative to bcc Rb, bcc Li, hcp Tl and trigonal Se.", "Our list of phases has no other structure of this formula, so none was compared.", "The gap in r²SCAN+rVV10 is typically 20 to 30% too narrow, by our tests.", "With spin–orbit coupling a gap in r²SCAN+rVV10 is usually too narrow, so it needn't be nearer the real one than the gap without."], "values": {"formation_energy_eV_per_atom": -0.874, "energy_above_hull_meV_per_atom": 35, "cohesive_energy_eV_per_atom": 2.97, "band_gap_eV": 1.78, "gap_is_direct": true, "least_direct_gap_eV": 1.78, "density_g_per_cm3": 6.11, "volume_Å3_per_atom": 29.84, "magnetic_order": "none", "formation_energy_with_spin_orbit_eV_per_atom": -0.84, "band_gap_with_spin_orbit_eV": 1.66, "least_direct_gap_with_spin_orbit_eV": 1.66, "dimensions_of_bonding": 2, "is_polar": true, "nearest_neighbours_Å": {"Li–Se": 2.49, "Tl–Se": 3.03, "Rb–Se": 3.34}, "neighbours": {"Rb": "6 Se at 3.34 to 3.64 Å and 2 Li at 3.64 Å [RbSe₆ octahedron, angles 73 to 101°]", "Li": "3 Se (2 at 2.49 and 1 at 2.50 Å) and 3 Tl (2 at 3.21 and 1 at 3.30 Å) [LiSe₃ trigonal plane]", "Tl1": "3 Se (2 at 3.03 and 1 at 3.10 Å), 2 Li at 3.21 Å and 4 Tl (2 at 3.54 and 2 at 3.63 Å)", "Tl2": "3 Se (2 at 3.12 and 1 at 3.21 Å), 1 Li at 3.30 Å and 4 Tl (2 at 3.54 and 2 at 3.63 Å)", "Se1": "2 Li at 2.49 Å (126° apart), 3 Tl (1 at 3.10 and 2 at 3.12 Å) and 2 Rb at 3.34 and 3.64 Å", "Se2": "1 Li at 2.50 Å, 3 Tl (2 at 3.03 and 1 at 3.21 Å) and 4 Rb (2 at 3.41 and 2 at 3.54 Å)"}, "shortest_distances_of_other_pairs_Å": {"Rb–Rb": 3.79}, "lowest_mixture_of_other_formulas": [{"formula": "Tl2Se", "space_group": "P3", "share_of_atoms": 0.5, "formation_energy_eV_per_atom": -0.424, "structure_is_by_analogy": true}, {"formula": "RbLiSe", "space_group": "P4/nmm", "share_of_atoms": 0.5, "formation_energy_eV_per_atom": -1.394, "structure_is_from": "the Materials Project"}], "energy_above_that_mixture_meV_per_atom": 35}, "structure": {"cell": {"a": 4.43, "b": 10.779, "c": 7.5}, "sites": [["Rb", "2a", 0, 0.0245, 0], ["Li", "2b", 0.5, 0.2357, 0.4098], ["Tl", "2a", 0, 0.3605, 0.6619], ["Tl", "2b", 0.5, 0.3894, 0.0285], ["Se", "2a", 0, 0.2722, 0.2685], ["Se", "2b", 0.5, 0.175, 0.7308]], "relaxed_in": "r²SCAN+rVV10", "before_relaxation": {"source": "a calculated one from the Alexandria database", "space_group": "Pmc2_1", "cell": {"a": 4.468, "b": 11.137, "c": 7.767}, "sites": [["Rb", "2a", 0, 0.0266, 0], ["Li", "2b", 0.5, 0.232, 0.4168], ["Tl", "2a", 0, 0.3554, 0.6579], ["Tl", "2b", 0.5, 0.3769, 0.0399], ["Se", "2a", 0, 0.2634, 0.2753], ["Se", "2b", 0.5, 0.1747, 0.7306]]}}, "notes_on_the_results": {"notes": ["Through its 3 Se, Li shares edges with 3 Tl, and corners with 2 Li (Li–Se–Li 126°) and 3 Tl. Through its 3 Se, Tl1 shares edges with 2 Li, and corners with 6 Tl (Tl–Se–Tl 69 to 115°). Through its 3 Se, Tl2 shares an edge with 1 Li, and corners with 3 Li and 6 Tl (Tl–Se–Tl 69 to 115°). That count leaves out Rb.", "The strongest bonds, judged by their lengths, form layers, and the shortest contact between those is Tl–Tl at 3.63 Å.", "No moments survive from a start with parallel spins.", "The band gap is direct, at the zone-boundary point k = (0, 0.5, 0). Here k is in the reciprocal axes of the conventional cell."]}, "run_times": {"relaxation_and_ground_state": ["The learned potential PET-MAD, first guess at the structure, which DFT may not use (12 atoms): 9 s on 4 vCPUs (Intel Xeon).", "Our DFT code, r²SCAN+rVV10 single point, 2 runs (12 atoms): 15 s (24 k-points) and 34 s (30 k-points, spin-polarised) on 4 vCPUs (Intel Xeon).", "Our DFT code, r²SCAN+rVV10 relaxation, 2 runs (12 atoms): 14 s (120 k-points, 2 steps) and 20 s (30 k-points, 9 steps) on 16 vCPUs (Intel Xeon).", "Our DFT code, r²SCAN+rVV10 single point with band energies (12 atoms, 45 k-points, bands at 55 k-points): 10 s on 16 vCPUs (Intel Xeon).", "Our DFT code, r²SCAN+rVV10 single point with band energies, 2 runs (12 atoms, 45 k-points): 20 s (bands at 7 k-points) and 29 s (bands at 23 k-points) on 4 vCPUs (Intel Xeon).", "Our DFT code, r²SCAN+rVV10+SOC single point with band energies, 2 runs (12 atoms, 24 k-points): 17 s (bands at 10 k-points) and 19 s (with a search for the band edges over many further k-points) on 16 vCPUs (Intel Xeon).", "Together these used 28 vCPU-minutes."]}}